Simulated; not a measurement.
{"formula": "EuMg2Bi2", "space_group": "P-3m1", "property": "lattice thermal conductivity", "of": {"temperature_K": 600}, "method": {"name": "the phonons' Boltzmann equation with three-phonon, four-phonon and isotope scattering but none by spins, and wave-like tunnelling between branches, on forces from r²SCAN+rVV10", "program": "The DFT code, phono3py 4.13 and FourPhonon 1.3, with our own scripts for the force constants", "known_error": "In our tests near 300 K, some in PBEsol, crystals that were too anharmonic for this method or had imaginary modes came out at 0.3 to 4 times the measured value."}, "notes": ["The forces are those of the antiferromagnetic state that was calculated, at 0 K. Heat that the spins carry is left out, and so is their scattering of phonons. That scattering would lower the lattice's part, above all where the spins are disordered. In our test at 300 K, MnF₂, MnO and MnTe, and NiO and Fe₂O₃ with a U, came out at 0.7 to 1.4 times their measured conductivities, but Cr₂O₃ at 3.4 times.", "Wavevectors q are in the reciprocal axes of the conventional cell.", "The vibrations are calculated without spin–orbit coupling, which can shift them with such heavy atoms.", "The remaining notes are on the crystal's structure and ground state.", "r²SCAN can make the volume of a compound of divalent Eu 5% too small.", "r²SCAN puts europium's filled 4f states too high, so the real gap may be much wider than r²SCAN's.", "With spin–orbit coupling a gap in r²SCAN+rVV10 is usually too narrow, so it needn't be nearer the real one than the gap without.", "r²SCAN+rVV10 can choose the wrong magnetic order, or give one to a crystal that really has none."], "caution": "Some of these results are doubtful; see the notes after them.", "structure": {"cell": {"a": 4.773, "c": 7.8}, "sites": [["Eu", "1a", 0, 0, 0], ["Mg", "2d", "1/3", "2/3", 0.372], ["Bi", "2d", "1/3", "2/3", 0.7521]], "relaxed_in": "r²SCAN+rVV10", "starting_structure": "a measured one from the Crystallography Open Database"}, "values": {"conductivity_W_per_m_K": null}, "ground_state": {"method": "r²SCAN+rVV10", "program": "dft", "energy_above_hull_meV_per_atom": 0, "magnetic_order": "antiferromagnetic"}, "notes_on_the_results": {"notes": ["The conductivity isn't settled, since in displacements as large as thermal motion's at 600 K the cubic forces are 30.1% of the harmonic ones, and we trust force constants of the lattice at rest only up to 30%. Its phonons' widths are on average 2.0% of their frequencies. The fitted force constants give no imaginary phonon.", "The solution itself came to 2.60 W/(m K), as a mean over directions. That and the figures below may be far off, and count as no values. In our tests, crystals that were too anharmonic mostly came out at 0.4 to 0.9 times their measured conductivities, but CuI at 4 times. The force constants were fitted to the forces in 68 randomly displaced supercells, without the long-range forces of Born charges, for which the crystal's gap in r²SCAN+rVV10 is too narrow.", "By direction, the solution came to 2.49 W/(m K) in the plane of a and b, and 2.82 along c.", "The heat capacity is 1.33 MJ/(m³ K). In displacements as large as classical thermal motion's, the cubic forces are 30% of the harmonic ones. The strongest bonds set that figure, which says little of a loosely held atom. Over all the modes, most of which carry little heat, the phonons' widths are on average 2.0% of their frequencies. Four-phonon collisions make 30% of the scattering of those that carry the heat.", "Half of the heat is carried by phonons below 47 cm⁻¹, and nine tenths below 74, in a spectrum that reaches 259 and whose widest gap runs from 108 to 181. Half is carried by free paths of over 14 nm, in modes that hold 5.7% of the heat capacity. Half is carried by phonons that are faster than 1.4 km/s, and half by those that live longer than 10 ps. These medians follow whichever modes still carry the heat, so more scattering can raise them.", "By frequency, 13% of the heat is carried below 20 cm⁻¹, and from there, in steps of 10 cm⁻¹, the shares are 11, 12, 18, 18, 13, 9 and 2%, with 4% above 90. By branch, counted from the lowest at each wavevector, the first 6 carry 23, 22, 23, 11, 11 and 4%, and the other 9 together 5%.", "These are the 8 modes with the largest shares of the heat on this mesh of 2,601 wavevectors, each with its number of equivalent wavevectors, its frequency, speed and lifetime, and their joint share: branch 3 at q = (1/17, 0, 0), ×6, 16 cm⁻¹, 3.4 km/s, 35 ps, 1.7%; branch 3 at q = (0, 0, 1/9), ×2, 15 cm⁻¹, 3.1 km/s, 100 ps, 1.6%; branch 2 at q = (1/17, 0, 1/9), ×6, 13 cm⁻¹, 1.9 km/s, 120 ps, 1.6%; branch 1 at q = (0, 1/17, 1/9), ×6, 13 cm⁻¹, 1.9 km/s, 91 ps, 1.2%; branch 3 at q = (0, 1/17, 1/9), ×6, 22 cm⁻¹, 3.1 km/s, 29 ps, 1.1%; branch 1 at q = (1/17, 0, 1/9), ×6, 12 cm⁻¹, 1.7 km/s, 93 ps, 1.0%; branch 3 at q = (2/17, 1/17, 0), ×12, 40 cm⁻¹, 2.9 km/s, 18 ps, 0.8%; branch 3 at q = (1/17, 1/17, 0), ×6, 27 cm⁻¹, 3.1 km/s, 24 ps, 0.8%. The modes nearest Γ also stand for the longer waves that the mesh misses, so their shares, and those of the lowest frequencies, depend on the mesh. The four-phonon rates are sampled at random, so the lifetime and share of a mode that is scattered mostly that way can be far off.", "It would be 74% higher without four-phonon scattering, the same with one isotope of each element, and 1% higher by relaxation times. The rise without four-phonon scattering is more than those collisions' share suggests, partly since it rests on modes with little other scattering, which are sampled coarsely. Tunnelling between modes gives 3% of it, or 0.08 W/(m K), which is left out of the shares of the heat above. Our own correction for the longest sound waves, which phono3py's mesh samples poorly, gives 5% of the conductivity. In grains of 100 nm, whose walls scatter every phonon, it is 2.08 W/(m K), or 80% as much. That includes 0.08 W/(m K) of tunnelling, which was calculated again with the walls' scattering added to the modes' widths. Of the heat in those grains, tunnelling aside, half is carried below 51 cm⁻¹ and nine tenths below 76, and the lowest three branches carry 64%. With tunnelling, the conductivity within such a grain is 2.02 W/(m K) along a, 2.02 along b and 2.21 along c.", "By the fitted force constants, the lowest optical mode at Γ is 59 cm⁻¹, moving the atoms mostly perpendicular to c, with 93% of its kinetic energy on Bi; and the lowest mode of the waves that double the cell, at A, is 36 cm⁻¹, moving the atoms mostly perpendicular to c, with 61% of its kinetic energy on Bi and 35% on Eu. Under 40 cm⁻¹ the fit can be off by tens of cm⁻¹, and can hide a weak instability. A mode can be low because its atoms are heavy, so these shares needn't show which atom is held most loosely.", "A separate calculation of its harmonic spectrum, by frozen waves, found no imaginary mode at its own wavevectors."]}, "run_times": {"this_property": ["Drawing of randomly displaced supercells: 1 s on 4 vCPUs (Intel Xeon).", "r²SCAN+rVV10 single point, 72 runs (spin-polarised): from 34 s (30 atoms, 20 k-points) to 4.4 min (50 atoms, 48 k-points) on 16 vCPUs (AMD EPYC), summing to 95 min.", "phono3py and FourPhonon, phonon Boltzmann transport with three-phonon scattering and randomly sampled four-phonon processes, after a fit of force constants to given forces (5 atoms, 2,601 three-phonon q-points): 3.0 min on 16 vCPUs (AMD EPYC).", "Together these used 26 vCPU-hours."]}}